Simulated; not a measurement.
{"formula": "Ba3GeS5", "space_group": "Pnma", "property": "the gap in a hybrid that is tuned to an exact condition in this crystal", "method": {"name": "an optimally tuned hybrid, starting from the crystal as relaxed in r²SCAN+rVV10", "program": "Our DFT code; Quantum ESPRESSO 7.5 and the patched development version 8.0dev_s227 for the tuning; Wannier90 4.0.3", "run_in": "an optimally tuned hybrid with spin–orbit coupling", "in_general": "It is a PBE-based variant of Wing et al.'s hybrid (arXiv:2012.03278). Exact exchange has a share 1/ε∞ at long range. At short range it is tuned until removing an electron from a valence Wannier function costs its level's depth. Elements beyond Ni bring spin–orbit coupling. On 16 simple solids' measured cells, ours missed measured gaps by 0.13 eV on average, 0.4 at worst, allowing for omitted zero-point motion. Quantum ESPRESSO gives the energies, Wannier90 the function, pydefect the images' term and our DFT code the bands. Our own scripts find the share and the function's level and spread, and take spin–orbit coupling and off-mesh edges from a simpler hybrid.", "caveats": ["With r²SCAN's permittivity in place of a hybrid's, this version's gaps lay 0.1 eV under the published method's on average in 16 solids, and 0.3 eV under at most."]}, "notes": ["The crystal as relaxed in r²SCAN+rVV10 was calculated, with no atom moved, in a hybrid based on PBE whose share of exact exchange changes smoothly with the distance between electrons, from one value to another, and is half-way at 1.3 Å. That distance, set by a range parameter of 0.2 per bohr, is held fixed. Quantum ESPRESSO and Wannier90 tuned the share, and our DFT code gave the bands.", "The share at short range was tuned on a Wannier function of the topmost isolated valence bands (11 per formula unit), the one whose mean level was highest in a first trial. Its centre is at S, and its spread is 3.25 Å²."], "values": {"band_gap_by_the_optimally_tuned_hybrid_in_eV": 3.88, "excess_of_the_least_direct_gap_over_the_band_gap_by_the_optimally_tuned_hybrid_in_eV": 0.11, "tuned_share_of_exact_exchange_at_short_range_in_%": 33, "spread_of_the_Wannier_function_that_it's_tuned_on_in_Å²": 3.25}, "structure": {"cell": {"a": 12.001, "b": 9.564, "c": 8.599}, "sites": [["Ba", "4c", 0.0203, 0.25, 0.1128], ["Ba", "8d", 0.182, 0.0179, 0.5761], ["Ge", "4c", 0.4008, 0.25, 0.8054], ["S", "4c", 0.2188, 0.25, 0.8493], ["S", "4c", 0.2657, 0.25, 0.3182], ["S", "4c", 0.4988, 0.25, 0.0201], ["S", "8d", 0.0557, 0.5593, 0.1801]], "relaxed_in": "r²SCAN+rVV10", "starting_structure": "a measured one from the Crystallography Open Database"}, "notes_on_the_results": {"notes": ["At long range the share is 20.1%, the inverse of the electronic permittivity, which by perturbation theory in r²SCAN is 4.97, the mean of the principal values 4.87, 4.98 and 5.05.", "In exact theory, taking an electron out of the highest filled level costs just that level's depth. A solid's bands are too spread out to show whether a hybrid obeys this, so it is asked of the function. In a cell of 72 atoms, with 0.33 eV added for the hole's periodic images, taking the electron out cost 0.10 eV more than the depth at a share of 28%, and 0.02 eV less than the depth at a share of 34%. A straight line through those gives the tuned share, 33.0%. An error of a tenth in the images' term would move that by 1.7 points.", "Band gap in the tuned hybrid, with spin–orbit coupling: 3.88 eV, indirect, from Γ to a point near k = (0, 0, 0.42). The least direct gap is 3.99 eV, at a point near k = (0, 0, 0.32). Without the coupling the band gap is 3.90 eV. The change that the coupling makes was found on a coarser k-mesh. Here k is in the reciprocal axes of the conventional cell."]}, "run_times": {"this_calculation": ["Our DFT code, r²SCAN DFPT permittivity and Born charges with their ground state (36 atoms, 24 k-points, further k-points of its own for the field's response): 4 s on one H100 GPU.", "pydefect, image-charge correction: 2 s on 4 vCPUs (Intel Xeon).", "Our DFT code, PBE-based global hybrid single point with band energies, 2 runs (36 atoms, bands at 6 k-points): 2.8 min (4 k-points) and 4.5 min (8 k-points) on 32 vCPUs (AMD EPYC).", "Our DFT code, range-separated hybrid single point, 2 runs (36 atoms): 67 s (4 k-points) and 1.8 min (8 k-points) on 32 vCPUs (AMD EPYC).", "Our DFT code, r²SCAN+SOC single point with band energies (36 atoms, 8 k-points, with a search for the band edges over many further k-points): 56 s on 16 vCPUs (AMD EPYC).", "Our DFT code, PBE-based global hybrid+SOC single point with band energies (36 atoms, 4 k-points, bands at 2 k-points): 77 min on 8 vCPUs (AMD EPYC)."]}}